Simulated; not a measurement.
{"material": "amorphous Ge₂₂Se₄₀Te₃₈", "family": "selector and phase-change alloys", "design": {"base": "Ge", "second": "Se", "second_percent": 40, "third": "Te", "third_percent": 38, "fourth": null, "fourth_percent": 0}, "nominal_atomic_percent": {"Ge": 22.0, "Se": 40.0, "Te": 38.0}, "method": "One cell of this glass, which learned potentials quenched from the melt and DFT then relaxed. One cell's values scatter about the glass's. The melts were cooled under a load, which was chosen to bring six trial glasses near their measured densities. So fast a quench leaves more disorder than a real glass has, and the composition may really crystallise or unmix. VASP then calculated the cells in r²SCAN+rVV10 at one k-point, without spin. A cell counts as relaxed if no force is over 0.15 eV/Å. A learned potential proposes how the ions follow a strain or a field, and directions in which it slides are pinned. That can leave one cell's modulus a fifth too high. The moduli are Voigt's averages, an upper bound. Neighbours are counted within 0.4 Å of the sum of their covalent radii but not across four-membered rings, and their means are over the atoms. The mean bond length averages each kind of bond's median. The formation energy is from the elements' crystals and molecules, whose runs had their own cutoff and k-meshes, with no correction. The electrons' responses are plain r²SCAN's. The spectrum is of independent electrons on a finer mesh, with the empty bands raised by HSE06's shift. Tauc's line is fitted where α is 100,000 to 400,000 per cm. The index is at 1550 nm, from that spectrum alone. The index leaves out the defects' absorption, below the Tauc gap or under 0.25 eV in r²SCAN. A nearly gapless cell's index can be a fifth from the others'.", "check_against_measurements": {"summary": "Against measurements on chalcogenide films and glasses, this method's mean error, and its root-mean-square error in a change, were: density 3% low and 4% (32 cases, and 1 with no value); Young's modulus 14% low and 20% (32 cases); index 7% high and 11% (18 cases); dielectric constant κ 4% high and 24% (8 cases, and 2 with no value); Tauc gap 22% low and 29% (27 cases). Over amorphous materials of all sorts, they were 1% high and 2% for 50 bond lengths, and 1% high and 13% for 53 coordination numbers. Between like materials the Tauc gap did no better than predicting no change. There were too few cases to judge dielectric constant κ. No formation energy or thermal conductivity was compared.", "properties": {"density": {"bar": "met", "least_change_taken_as_resolved": "10%"}, "Young's modulus": {"bar": "missed, with an error in a change of 20%, against a bar of 13% and 44% for predicting no change", "least_change_taken_as_resolved": "22%"}, "refractive index": {"bar": "missed, with an error in a change of 11%, against a bar of 3.5% and 22% for predicting no change", "least_change_taken_as_resolved": "13%"}, "mean bond length": {"bar": "missed, with an error in a change of 2.7% among films, against a bar of 2% and 22% for predicting no change", "least_change_taken_as_resolved": "4%"}, "mean coordination number": {"bar": "missed, with an error in a change of 13% (15% among films), against a bar of 10% and 69% for predicting no change", "least_change_taken_as_resolved": "17%"}}, "failed": {"Tauc gap, between like materials": "an error in a change of 29%, against a bar of 9% and 24% for predicting no change"}}, "atoms_in_the_cell": {"Ge": 22, "Se": 40, "Te": 38}, "density_g_per_cm3": 4.779, "youngs_modulus_gpa": 15.035, "mean_coordination": 2.46, "mean_bond_length_angstrom": 2.519, "formation_energy_ev_per_atom": -0.071, "static_dielectric_constant": 13.02, "refractive_index": 3.077, "tauc_gap_ev": 1.014, "bulk_modulus_gpa": 12.26, "shear_modulus_gpa": 5.802, "electronic_dielectric_constant": 9.002, "hse06_gap_between_levels_at_gamma_ev": 1.196, "failures": [], "structure_from_the_learned_potential": {"cubic_cell_side_angstrom": 14.788, "positions_angstrom": {"Ge": [[3.885, 10.016, 10.22], [4.839, 7.403, 3.429], [8.005, 0.709, 13.61], [10.966, 1.889, 0.171], [7.915, 8.579, 2.212], [13.099, 5.467, 5.789], [7.446, 6.406, 10.279], [11.34, 5.604, 10.166], [13.593, 11.876, 0.945], [0.822, 9.634, 13.678], [11.538, 11.695, 6.628], [7.772, 12.25, 12.579], [11.204, 4.417, 7.926], [5.522, 13.375, 0.344], [12.405, 3.336, 3.013], [2.521, 6.541, 9.974], [5.695, 14.328, 3.971], [10.989, 9.346, 0.648], [13.792, 7.216, 11.422], [10.678, 9.377, 4.45], [12.821, 14.574, 2.412], [7.614, 9.457, 10.501]], "Se": [[13.799, 5.163, 3.563], [13.241, 4.867, 11.426], [6.513, 7.887, 11.903], [2.074, 1.627, 5.768], [14.248, 14.158, 0.539], [0.748, 8.12, 10.127], [10.865, 6.105, 6.286], [4.087, 7.899, 8.834], [2.559, 2.635, 14.657], [9.105, 13.449, 14.119], [5.739, 5.214, 9.159], [14.524, 7.137, 6.602], [11.577, 9.289, 6.626], [10.59, 0.198, 1.825], [6.152, 10.936, 9.398], [12.866, 12.31, 3.207], [13.333, 14.29, 9.196], [8.976, 10.452, 1.287], [14.036, 7.785, 13.719], [0.567, 10.36, 1.189], [8.714, 2.625, 0.03], [5.441, 7.205, 5.722], [9.249, 10.548, 11.855], [8.491, 0.911, 11.291], [5.831, 5.453, 2.49], [1.979, 4.62, 8.639], [11.798, 7.949, 10.292], [5.841, 11.471, 13.702], [11.39, 1.207, 12.762], [12.662, 3.432, 0.657], [8.591, 8.255, 4.506], [13.198, 3.438, 7.043], [5.697, 0.681, 13.993], [5.678, 9.312, 2.303], [2.924, 11.362, 8.266], [8.552, 7.988, 8.877], [13.514, 1.411, 3.968], [11.941, 11.163, 14.195], [7.006, 13.347, 2.216], [3.032, 8.982, 13.617]], "Te": [[2.98, 13.169, 0.801], [9.766, 12.545, 8.365], [2.471, 6.546, 0.337], [13.501, 1.979, 9.988], [10.033, 11.996, 4.349], [9.518, 1.735, 5.317], [14.037, 12.603, 6.681], [5.267, 6.09, 0.066], [9.895, 3.766, 3.54], [4.164, 14.584, 8.812], [8.544, 6.38, 0.86], [7.125, 13.98, 6.159], [2.294, 7.581, 3.065], [3.517, 12.888, 4.323], [1.749, 0.097, 3.736], [9.204, 2.778, 7.883], [5.119, 3.136, 5.873], [6.992, 5.175, 5.574], [11.555, 12.903, 10.401], [2.088, 12.665, 11.11], [7.127, 13.619, 10.433], [3.374, 5.355, 12.15], [2.459, 14.481, 13.181], [6.488, 2.96, 10.288], [0.567, 10.83, 5.01], [4.002, 1.926, 10.603], [14.603, 11.433, 12.055], [12.411, 8.633, 2.719], [9.196, 4.768, 11.399], [10.399, 7.381, 13.857], [7.638, 11.318, 5.697], [1.905, 4.11, 1.844], [1.814, 5.68, 6.342], [13.978, 1.046, 12.574], [5.433, 2.055, 3.348], [1.148, 3.471, 12.708], [2.241, 9.414, 6.757], [1.633, 0.201, 7.835]]}}, "structure_relaxed_by_dft": {"cubic_cell_side_angstrom": 14.944, "positions_angstrom": {"Ge": [[3.9, 10.099, 10.384], [4.952, 7.483, 3.506], [8.082, 0.708, 13.601], [11.117, 1.499, 0.217], [8.01, 8.787, 2.348], [13.306, 5.467, 5.729], [7.55, 6.458, 10.322], [11.446, 5.825, 10.283], [13.77, 12.003, 1.016], [0.849, 9.785, 13.778], [11.654, 11.759, 6.79], [7.874, 12.373, 12.605], [11.443, 4.655, 8.036], [5.632, 13.524, 0.219], [12.487, 3.181, 3.069], [2.544, 6.565, 10.027], [5.723, 14.498, 3.851], [11.105, 9.513, 0.716], [13.952, 7.333, 11.588], [10.793, 9.472, 4.548], [12.873, 14.6, 2.58], [7.725, 9.561, 10.603]], "Se": [[14.011, 4.943, 3.541], [13.249, 5.044, 11.685], [6.629, 7.933, 11.972], [1.933, 1.7, 5.817], [14.412, 14.313, 0.764], [0.738, 8.117, 10.176], [11.062, 6.134, 6.202], [4.115, 7.972, 8.954], [2.52, 2.679, 14.784], [9.132, 13.594, 14.212], [5.839, 5.29, 9.194], [14.727, 7.218, 6.435], [11.757, 9.347, 6.696], [10.61, 0.02, 2.02], [6.216, 11.021, 9.554], [13.067, 12.324, 3.31], [13.351, 14.492, 9.354], [9.103, 10.632, 1.387], [14.254, 7.918, 13.866], [0.616, 10.508, 1.145], [8.995, 2.532, 14.808], [5.514, 7.121, 5.795], [9.374, 10.656, 11.954], [8.64, 0.881, 11.307], [5.906, 5.593, 2.384], [1.974, 4.695, 8.632], [11.961, 8.156, 10.509], [5.948, 11.599, 13.74], [11.74, 0.178, 13.29], [12.827, 3.067, 0.705], [8.69, 8.38, 4.623], [13.447, 3.618, 7.223], [5.752, 0.626, 13.914], [5.762, 9.489, 2.494], [2.974, 11.485, 8.449], [8.677, 8.079, 8.98], [13.452, 1.277, 4.201], [12.084, 11.319, 14.421], [7.083, 13.529, 2.117], [3.081, 9.218, 13.715]], "Te": [[3.131, 13.265, 0.765], [9.805, 12.683, 8.428], [2.65, 6.743, 0.308], [13.245, 1.972, 10.229], [10.179, 12.075, 4.475], [9.538, 1.957, 5.501], [14.112, 12.733, 6.801], [5.541, 6.607, 0.048], [9.987, 3.778, 3.535], [4.077, 14.922, 9.004], [8.638, 6.573, 0.964], [7.2, 14.207, 6.022], [2.404, 7.688, 3.081], [3.566, 13.116, 4.48], [1.696, 0.052, 3.853], [9.376, 3.105, 8.068], [4.947, 3.102, 5.667], [6.969, 5.037, 5.513], [11.636, 12.933, 10.439], [2.06, 12.846, 11.24], [7.221, 13.775, 10.483], [3.368, 5.408, 12.261], [2.339, 14.558, 13.418], [6.573, 3.005, 10.238], [0.675, 11.046, 5.201], [4.054, 2.082, 10.825], [14.761, 11.486, 12.093], [12.478, 8.678, 2.773], [9.28, 4.802, 11.414], [10.449, 7.583, 14.068], [7.658, 11.525, 5.67], [2.16, 4.302, 1.79], [1.9, 5.795, 6.347], [14.063, 1.129, 12.693], [5.301, 2.023, 3.157], [1.154, 3.652, 12.865], [2.253, 9.541, 6.933], [1.568, 0.358, 7.955]]}}, "run_times": ["melt and quench on a learned NEP in LAMMPS, and an anneal on PET-MAD-S 1.6, 6 runs (100 atoms): 966 to 1,017 s each on 4 vCPUs (AMD EPYC).", "r²SCAN+rVV10 relaxation in VASP, 6 runs (100 atoms): 871 to 1,940 s each on 16 vCPUs (AMD EPYC, Intel Xeon).", "r²SCAN response to a field in VASP, 3 runs (100 atoms): 2,107 to 3,896 s each on 16 vCPUs (AMD EPYC).", "r²SCAN+rVV10 force constants in VASP, 3 runs (100 atoms): 523 to 1,070 s each on 16 vCPUs (AMD EPYC).", "r²SCAN+rVV10 elastic constants in VASP, 6 runs (100 atoms): 770 to 1,974 s each on 16 vCPUs (AMD EPYC, Intel Xeon).", "HSE06 levels in VASP, 4 runs (100 atoms): 160 to 457 s each on 16 vCPUs (AMD EPYC, Intel Xeon).", "r²SCAN optical spectrum in VASP, 4 runs (100 atoms): 607 to 974 s each on 16 vCPUs (AMD EPYC, Intel Xeon).", "r²SCAN response to a field in VASP, with no result: 5,461 s on 16 vCPUs (AMD EPYC)."]}